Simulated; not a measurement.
{"formula": "YMg4Pt5", "space_group": "P4/mmm", "property": "orbital make-up of the electronic states", "method": {"name": "r²SCAN, with Löwdin's projections of the states", "program": "our DFT code", "known_error": "In our tests on 61 crystals, our DFT code and VASP agreed within 0.05 eV on a centre and 1 point on a share nine times in ten, but another choice of orbitals often changes a share by 10 to 60% of itself, and typically moves a centre by 0.1 eV, or by 0.3 for an early metal's d and 0.7 for a metal's p."}, "notes": ["Our DFT code projects the states on free atoms' orbitals, made orthogonal by Löwdin's method, and our own script averages over energy, so counts and shares are approximate.", "A shell's centre is the mean energy of the middle 80% of its filled states, over all its element's atoms, and its marks are the means around their 10% and 90% points. Its count includes its share of the bonds, so a formally empty shell has one too.", "Energies are from the Fermi level, and states are counted down to −12 eV, or −17 for Y 4d. A shell may have gaps between its marks, so its centre is a mean and needn't be a level. Weight in a distant band can pull a mark far out, and the centre too.", "Densities of states are of both spins, and are converged to about 5%, except beside narrow peaks and in dips. Those at the Fermi level are averaged over about 0.1 eV, so beside a steep edge they take in its tail.", "The d shell of Y is wide enough to take in part of the neighbours' states, so its weight in the filled states and at the Fermi level can be too high.", "These states are calculated without spin–orbit coupling, which would split Pt 5d."], "caution": "Some of these results are doubtful; see the notes after them.", "values": {"filled_shells": {"Y 4d": {"electrons_per_atom": 2.2, "centre_eV": -3.28, "lower_mark_eV": -5.3, "upper_mark_eV": -0.7}, "Pt 5d": {"electrons_per_atom": 9.3, "centre_eV": -3.31, "lower_mark_eV": -4.8, "upper_mark_eV": -1.8}}, "states_at_the_fermi_level_per_eV_per_atom": 0.26, "mean_states_per_eV_per_atom_in_ranges_from_the_fermi_level": {"−1.5 to 0 eV": 0.33, "−0.3 to 0 eV": 0.26, "0 to 0.3 eV": 0.29, "0 to 1.5 eV": 0.35}, "shares_at_the_fermi_level_percent": {"Pt 5d": 29, "Y 4d": 14, "the rest": 57}, "states_at_the_fermi_level_per_eV_per_atom_of_its_element": {"Y 4d": 0.35, "Pt 5d": 0.15}}, "structure": {"cell": {"a": 3.327, "c": 15.138}, "sites": [["Y", "1a", 0, 0, 0], ["Mg", "2g", 0, 0, 0.2134], ["Mg", "2g", 0, 0, 0.4044], ["Pt", "1d", 0.5, 0.5, 0.5], ["Pt", "2h", 0.5, 0.5, 0.115], ["Pt", "2h", 0.5, 0.5, 0.3071]], "relaxed_in": "r²SCAN", "starting_structure": "a calculated one from the Alexandria database"}, "ground_state": {"method": "r²SCAN", "program": "our DFT code", "energy_above_hull_meV_per_atom": 62, "magnetic_order": "none"}, "notes_on_the_results": {"notes": ["Within 1.5 eV of the Fermi level the density of states, per eV and atom and averaged over about 0.1 eV, is highest (0.42) at the lower end of that range. Within 1.5 eV of the Fermi level it is lowest (0.25) at −0.10 eV.", "The rest of the states lies in shells that aren't named, such as most elements' outer s, or in no orbital, as between the atoms. At the Fermi level it is so large that the named shells are a poor description. Most metals' empty p shells aren't projected on, so their neighbours' counts and shares take in part of that weight."]}, "run_times": {"this_property": ["Our DFT code, r²SCAN single point with density of states (10 atoms, 363 k-points, 2,000-point k-mesh for the density of states): 15 s on 16 vCPUs (AMD EPYC)."]}}